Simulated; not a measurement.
{"formula": "RuRh3", "space_group": "P4/mmm", "property": "plasma frequency and Fermi velocity", "method": {"name": "r²SCAN", "program": "The DFT code and BoltzTraP2 26.3.1", "known_error": "In our tests on 28 metals, its plasma frequencies missed the measured ones by 13% in the median and were mostly too high, most of all in the magnets Fe and FeSn, at 1.7 and 2.6 times the measured."}, "notes": ["BoltzTraP2 interpolated the bands from 819 irreducible k-points. The sums over the Fermi surface are at 300 K, without spin–orbit coupling. The plasma frequency is Drude's, unscreened. All electrons are taken to have one mean free path λ, which isn't calculated. Correlations that make electrons heavier are left out."], "values": {"plasma_frequency_eV": 8.92, "rms_fermi_velocity_1e5_m_per_s": 5.91, "resistivity_times_mean_free_path_1e-16_ohm_m2": 3.9, "lowest_plasma_frequency_eV": 8.45, "highest_plasma_frequency_eV": 9.14, "resistivity_times_mean_free_path_along_best_axis_1e-16_ohm_m2": 3.65, "resistivity_times_mean_free_path_along_worst_axis_1e-16_ohm_m2": 4.51}, "structure": {"cell": {"a": 2.679, "c": 7.614}, "sites": [["Ru", "1a", 0, 0, 0], ["Rh", "1b", 0, 0, 0.5], ["Rh", "2h", 0.5, 0.5, 0.246]], "relaxed_in": "r²SCAN", "starting_structure": "a calculated one from the Alexandria database"}, "ground_state": {"method": "r²SCAN", "program": "dft", "energy_above_hull_meV_per_atom": 18, "magnetic_order": "none"}, "notes_on_the_results": {"notes": ["The plasma frequency is 9.14 eV in the ab plane and 8.45 along c, with a root mean square of 8.92. On their own k-mesh, these sums have 1.19 states per eV and atom at the Fermi level.", "The resistivity times λ is 3.65 × 10⁻¹⁶ Ω m² in the ab plane and 4.51 along c, with a harmonic mean of 3.90."]}, "run_times": {"this_property": ["r²SCAN single point with band energies, 5 runs (4 atoms, 864 k-points): from 11 s (bands at 140 k-points) to 17 s (bands at 320 k-points) on 4 vCPUs (Intel Xeon), summing to 69 s.", "BoltzTraP2, band interpolation and Boltzmann transport, 3 runs (4 atoms): from 12 s (9 bands, 140 irreducible k-points) to 18 s (10 bands, 819 irreducible k-points) on 4 vCPUs (AMD EPYC), summing to 45 s.", "Together these used 7.6 vCPU-minutes."]}}